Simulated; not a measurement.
{"formula": "Cu3PO4", "space_group": "P-43m", "property": "phonon spectrum", "method": {"name": "harmonic phonons by finite displacements in r²SCAN", "program": "Our DFT code for the forces and phonopy 4.13 for the interpolation, with our own scripts for the force constants and sums", "known_error": "In our tests of r²SCAN, 11 of 136 crystals with a measured structure had an imaginary mode, and in 7 crystals whose lowest mode was at 20i to 73i cm⁻¹, VASP's lay within 9 cm⁻¹ of it."}, "notes": ["The force constants are from frozen waves at 5 distinct wavevectors, on a superlattice that is at least 12 Å across.", "The electrons are smeared by 0.15 eV, which weakens any anomaly that comes from the Fermi surface.", "The zone's boundary is listed only where a wave doubles the cell.", "In a metal an imaginary mode can depend on the functional: in our test on a compound without moments, one of about 70i cm⁻¹ in r²SCAN was a real 75 in PBEsol.", "The k-points can move a metal's low modes far: in our tests a denser mesh raised one by half in one metal, and made a large imaginary one real in another.", "The dispersion's lines are in the reciprocal axes of the conventional cell, and run from Γ up to the wave that doubles the primitive cell. A point with * is interpolated, which is least sure for the lowest branches, and can make a real mode imaginary.", "A negative frequency is an imaginary one.", "The remaining notes are on the crystal's structure and ground state.", "r²SCAN binds monovalent Cu in oxides too weakly against divalent Cu and the metal, by about 0.1 eV for each Cu atom in our test against measurement. So it makes Cu₂O unstable against CuO and Cu, though the real one is stable.", "r²SCAN puts Cu's and Ag's filled d levels too high, so such a compound's gap is typically 0.8 to 1.5 eV too narrow, and can close."], "caution": "Some of these results are doubtful; see the notes after them.", "structure": {"cell": {"a": 4.471}, "sites": [["Cu", "3c", 0, 0.5, 0.5], ["P", "1a", 0, 0, 0], ["O", "4e", 0.1997, 0.1997, 0.1997]], "relaxed_in": "r²SCAN", "starting_structure": "a calculated one from the Open Quantum Materials Database"}, "values": {"has_imaginary_modes": true, "most_imaginary_frequency_cm-1": -168, "most_imaginary_at": "M", "highest_frequency_cm-1": 1010, "optical_frequencies_at_gamma_cm-1": [-122, -122, -122, 70, 70, 70, 192, 192, 192, 305, 305, 305, 471, 471, 514, 514, 514, 903, 970, 970, 970], "frequencies_at_zone_boundary_cm-1": {"M": [-168, -110, -99, 53, 53, 67, 102, 113, 113, 151, 183, 249, 249, 297, 297, 434, 434, 520, 543, 543, 899, 976, 994, 994], "X": [-116, -108, -108, 50, 50, 98, 118, 118, 136, 136, 152, 209, 261, 261, 320, 457, 466, 523, 523, 530, 900, 968, 968, 1010], "R": [-105, -105, -94, 51, 51, 51, 81, 81, 81, 250, 250, 250, 273, 273, 273, 382, 382, 542, 542, 542, 900, 991, 991, 991]}, "dispersion_cm-1": {"(ζ, 0, 0)": {"ζ = 0": [-122, -122, -122, 0, 0, 0, 70, 70, 70, 192, 192, 192, 305, 305, 305, 471, 471, 514, 514, 514, 903, 970, 970, 970], "ζ = 1/8*": [-120, -120, -120, 23, 23, 51, 70, 70, 75, 189, 189, 196, 298, 298, 308, 469, 470, 516, 516, 517, 902, 970, 970, 976], "ζ = 1/4*": [-117, -114, -114, 44, 44, 73, 73, 86, 100, 178, 178, 205, 282, 282, 313, 463, 468, 519, 519, 523, 901, 969, 969, 990], "ζ = 3/8*": [-116, -110, -110, 51, 51, 94, 94, 95, 137, 158, 158, 209, 267, 267, 318, 458, 466, 522, 522, 528, 900, 968, 968, 1004], "ζ = 1/2": [-116, -108, -108, 50, 50, 98, 118, 118, 136, 136, 152, 209, 261, 261, 320, 457, 466, 523, 523, 530, 900, 968, 968, 1010]}, "(ζ, ζ, 0)": {"ζ = 0": [-122, -122, -122, 0, 0, 0, 70, 70, 70, 192, 192, 192, 305, 305, 305, 471, 471, 514, 514, 514, 903, 970, 970, 970], "ζ = 1/8*": [-121, -117, -116, 29, 33, 69, 69, 74, 83, 186, 191, 194, 292, 300, 303, 466, 468, 517, 519, 519, 902, 970, 973, 978], "ζ = 1/4*": [-126, -110, -107, 47, 64, 68, 86, 98, 133, 178, 181, 197, 261, 293, 299, 454, 459, 520, 529, 530, 900, 970, 982, 992], "ζ = 3/8*": [-149, -110, -101, 51, 68, 68, 97, 112, 136, 144, 183, 229, 249, 294, 297, 441, 444, 521, 539, 539, 899, 973, 991, 996], "ζ = 1/2": [-168, -110, -99, 53, 53, 67, 102, 113, 113, 151, 183, 249, 249, 297, 297, 434, 434, 520, 543, 543, 899, 976, 994, 994]}, "(ζ, ζ, ζ)": {"ζ = 0": [-122, -122, -122, 0, 0, 0, 70, 70, 70, 192, 192, 192, 305, 305, 305, 471, 471, 514, 514, 514, 903, 970, 970, 970], "ζ = 1/8*": [-119, -119, -112, 32, 32, 71, 80, 80, 92, 188, 188, 194, 294, 294, 298, 465, 465, 520, 520, 520, 901, 973, 973, 980], "ζ = 1/4": [-115, -115, -106, 41, 41, 74, 108, 108, 143, 180, 180, 212, 276, 276, 279, 444, 444, 532, 532, 532, 900, 980, 980, 994], "ζ = 3/8*": [-110, -110, -104, 46, 46, 79, 98, 98, 104, 215, 215, 256, 259, 272, 272, 408, 408, 539, 539, 540, 899, 988, 988, 995], "ζ = 1/2": [-105, -105, -94, 51, 51, 51, 81, 81, 81, 250, 250, 250, 273, 273, 273, 382, 382, 542, 542, 542, 900, 991, 991, 991]}}, "density_of_states": {"bin_width_cm-1": 100, "percent_of_modes": [16, 17, 15, 2, 8, 12, 0, 0, 3, 12, 1], "percent_imaginary": 12.5}, "mean_frequency_cm-1": null, "zero_point_energy_meV_per_atom": null, "vibrational_entropy_J_per_K_mol_atoms": null, "isochoric_heat_capacity_J_per_K_mol_atoms": null}, "ground_state": {"method": "r²SCAN", "program": "our DFT code", "energy_above_hull_meV_per_atom": 172, "magnetic_order": "none"}, "notes_on_the_results": {"notes": ["The imaginary modes weren't calculated again with more k-points, although too few can make one where the bands are steep.", "There are imaginary modes at 5 of the 5 wavevectors that were calculated. The lowest calculated mode is 168i cm⁻¹ at M. It has 54% of its kinetic energy on Cu and 46% on O. O moves furthest. So the crystal, as calculated, would distort at 0 K, unless zero-point motion prevents it. Heat can make such a structure stable, which harmonic phonons can't show.", "The sums over the modes don't count as values, since they need every mode to be real. With every imaginary mode, which is 12.5% of all, taken as a real one of the same size, the sums over the zone give a mean frequency of 358 cm⁻¹, a zero-point energy of 66.6 meV per atom, and at 298 K an entropy of 25.2 and a heat capacity of 18.9 J/(K·mol of atoms). The lowest gap in the spectrum runs from 320 to 382 cm⁻¹.", "It's calculated as a metal, without LO–TO splitting, so if the real crystal has a gap, the top of each band of modes may be too low."]}, "run_times": {"this_property": ["Our DFT code, r²SCAN single point (8 atoms, 1,024 k-points): 15 s on 4 vCPUs (AMD EPYC).", "Our DFT code, r²SCAN single point, 20 runs: from 20 s (8 atoms, 1,024 k-points) to 1.7 min (32 atoms, 256 k-points) on 16 vCPUs (AMD EPYC), summing to 18 min.", "phonopy, phonon spectrum and thermal properties from given force constants (8 atoms): 1 s on 4 vCPUs (Intel Xeon).", "phonopy, phonon density of states from given force constants (8 atoms): 1 s on 4 vCPUs (Intel Xeon).", "phonopy, phonon dispersion from given force constants (8 atoms): 1 s on 4 vCPUs (Intel Xeon).", "Together these used 4.8 vCPU-hours."]}}